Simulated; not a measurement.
{"formula": "Bi2(SeO3)2(SeO4)", "space_group": "C2/c", "property": "pair of antisites", "of": {"defect": "O and Se on each other's sites", "ends_as": "another defect, in which an exchanged atom lies far from the site that it was given", "charge": 0}, "method": {"name": "r²SCAN supercell, relaxed in a fixed cell", "program": "dft", "known_error": "It wasn't checked against measurement; in seven tests a larger cell changed it by up to 0.34 eV, and may change it by more where the two atoms aren't neighbours or leave their sites."}, "notes": ["Those differ slightly, which adds to the error of any difference between the runs, and can by itself fail a check.", "Two nearby atoms of unlike elements, from among O and Se, were exchanged in a supercell of 120 atoms that repeats every 11.1 Å, and all atoms were relaxed in the fixed cell.", "Only the neutral defect was calculated, though in a crystal with a gap a charged one may cost less.", "An element's sites are numbered in the order in which the structure lists them.", "The values leave out spin–orbit coupling.", "The remaining notes are on the crystal's structure and ground state.", "With spin–orbit coupling a gap in r²SCAN is usually too narrow, so it needn't be nearer the real one than the gap without."], "caution": "Some of these results are doubtful; see the notes after them.", "values": {"energy_to_exchange_two_nearby_atoms_eV": 5.28}, "structure": {"cell": {"a": 15.994, "b": 7.568, "c": 8.089, "beta": 112.99}, "sites": [["Bi", "8f", 0.18, 0.1536, 0.1505], ["Se", "4e", 0, 0.8911, 0.25], ["Se", "8f", 0.1261, 0.4271, 0.4675], ["O", "8f", 0.0196, 0.2282, 0.9318], ["O", "8f", 0.0927, 0.0121, 0.305], ["O", "8f", 0.1294, 0.3747, 0.2654], ["O", "8f", 0.1914, 0.2711, 0.6112], ["O", "8f", 0.2053, 0.3995, 0.0185]], "relaxed_in": "r²SCAN", "starting_structure": "a measured one from the Crystallography Open Database"}, "ground_state": {"method": "r²SCAN", "program": "dft", "energy_above_hull_meV_per_atom": 0, "magnetic_order": "none"}, "notes_on_the_results": {"notes": ["The cheapest pair that stays exchanged is O4–Se1 (3.85 Å), whose exchange takes 5.28 eV.", "The exchanged Se ends 1.9 Å and the exchanged O ends 1.6 Å from the site that it was given, so the energy is that of what the swap turns into, and not of a plain pair of antisites. The distances that shorten by 0.4 Å or more, to under 3.6 Å, are 1 O–Se from 3.27 to 1.64 Å, 1 O–O from 1.65 to 1.21 Å, 1 O–Se from 3.39 to 1.72 Å, 1 Bi–O from 2.88 to 2.12 Å, 1 Bi–O from 4.44 to 2.30 Å, 1 Se–Se from 4.09 to 3.38 Å and 31 more, which may include new bonds. Besides, 5 O and 2 Se move by 0.6 to 2.6 Å.", "The exchanged atoms' moments: O +0.5 μB, against +0.0 on its own site. Each is counted in a sphere whose size follows the atom's shortest bond, so part of a change can come from that. It has a moment of 2.00 μB. The crystal's gap in r²SCAN is 4.06 eV, and the swap leaves 4.0 electrons in it, about 0.4 eV above the valence band, and 2.0 electrons in it, about 0.9 eV above the valence band, and 2.0 empty states in it, about 2.0 eV above the valence band, and 2.0 empty states in it, about 3.5 eV above the valence band. Further filled levels lie up to about 0.2 eV above the valence band.", "A learned potential (PET-OMat) finds the crystal itself ready to distort, which may be its own error, so DFT started from the undistorted crystal. Other minima weren't looked for, and one may be lower. Also relaxed: O4–Se2 (1.70 Å), 1.25 eV higher; O3–Se2 (1.70 Å), 1.29 eV higher; O5–Se2 (1.76 Å), 1.86 eV higher; O3–Se1 (4.36 Å), 1.88 eV higher; O1–Se2 (3.07 Å), 2.19 eV higher; O2–Se2 (4.58 Å), 2.22 eV higher; O3–Se1 (4.18 Å), 2.33 eV higher; O3–Se1 (4.40 Å), 2.61 eV higher; O2–Se2 (4.59 Å), 2.77 eV higher; O2–Se2 (4.46 Å), 2.80 eV higher; O2–Se2 (4.17 Å), 2.95 eV higher; O4–Se1 (4.38 Å), 3.06 eV higher; and 5 more. O2–Se2 (3.37 Å), O1–Se2 (3.14 Å) and O2–Se1 (1.65 Å) don't count, since on relaxing one of the two atoms goes back to its own site. O2–Se2 (4.58 Å), which is much dearer, fails a check, so its own energy is unsure. Of the 58 atoms over 5.1 Å away, it moves 2 by more than the 0.5 Å that is allowed. The largest such move is O's 0.53 Å, so the supercell may be too small for it, or the crystal unstable. The relaxation kept any symmetry that the pair has, which may be all that stops its atoms from going back.", "The remaining notes are on the crystal's structure and ground state.", "The ground state's band edges weren't searched for again with spin–orbit coupling, so its gap with that may be too wide.", "Without spin–orbit coupling, a wide gap in r²SCAN of an oxide of Bi is typically within about 10% of the measured edge of absorption."]}, "run_times": {"this_property": ["The learned potential PET-OMat, relaxations of a supercell with an antisite pair, 2 runs (120 atoms): 2.9 min (6 defect positions) and 4.2 min (15 defect positions) on 16 vCPUs (AMD EPYC).", "r²SCAN relaxation in a fixed cell, 26 runs (120 atoms, 4 k-points): from 81 s (9 steps) to 7.9 min (53 steps) on 16 vCPUs (AMD EPYC), summing to 1.7 h.", "r²SCAN single point, 47 runs (120 atoms): from 59 s to 3.9 min (both of those: 4 k-points, spin-polarised) on 16 vCPUs, summing to 66 min.", "r²SCAN single point (30 atoms, 48 k-points): 18 s on 4 vCPUs (AMD EPYC 9R45).", "r²SCAN relaxation in a fixed cell, unconverged (120 atoms, 4 k-points, 62 steps): 11 min on 16 vCPUs (AMD EPYC).", "r²SCAN relaxation in a fixed cell (120 atoms, 4 k-points, spin-polarised, 21 steps): 57 min on 16 vCPUs (AMD EPYC).", "r²SCAN single point (120 atoms, 4 k-points, spin-polarised): 9.2 min on 16 vCPUs (AMD EPYC).", "Together these used 68 vCPU-hours.", "Its runs, timed or not, include those on the perfect crystal."]}}